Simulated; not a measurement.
{"formula": "Bi2CoTiO6", "space_group": "P2_1/c", "property": "effective masses", "method": {"name": "r²SCAN+U without spin–orbit coupling or phonons, as the bare bands' conductivity masses, averaged over each edge's carriers at 300 K", "program": "The DFT code and BoltzTraP2 26.3.1", "known_error": "We have no test on magnets, whose masses depend strongly on the functional and the U."}, "notes": ["A carrier's mass is the harmonic mean over directions.", "The distance to the next band is the least at one k-point, among the states within 0.1 eV of the edge.", "Spin–orbit coupling on its heavy atoms can change the masses markedly.", "The moments are held in their order, which a real crystal may have lost at 300 K. Another order, even of nearly the same energy, can halve or double a heavy mass.", "These masses can depend strongly on the U, and with the same U two codes differed by a quarter in one of our tests. Real carriers in such a crystal may hop as small polarons, which are left out.", "The remaining notes are on the crystal's structure and ground state.", "In our tests on oxides, the gap in r²SCAN with a U missed measured ones by 0.5 eV on average, and was about as often too wide as too narrow.", "With spin–orbit coupling a gap in r²SCAN+U is usually too narrow, so it needn't be nearer the real one than the gap without.", "r²SCAN+U can choose the wrong magnetic order, or give one to a crystal that really has none."], "caution": "The crystal's structure or ground state is in some doubt; see the notes after the results.", "values": {"electron_mass_mₑ": 1.2, "electron_masses_by_direction_mₑ": {"at 4° from c": 0.8, "along b": 1.1, "at 4° from the normal to the bc plane": 2.2}, "electron_density_of_states_mass_mₑ": 1.4, "effective_density_of_conduction_states_at_300_K_per_cm3": 4.1e+19, "distance_to_the_next_conduction_band_of_its_spin_eV": 0.0, "hole_mass_mₑ": 1.9, "hole_masses_by_direction_mₑ": {"at 5° from the normal to the bc plane": 1.2, "along b": 2.3, "at 5° from c": 3.0}, "hole_density_of_states_mass_mₑ": 1.8, "effective_density_of_valence_states_at_300_K_per_cm3": 5.9e+19, "distance_to_the_next_valence_band_of_its_spin_eV": 0.1}, "structure": {"cell": {"a": 5.443, "b": 5.721, "c": 9.48, "beta": 124.49}, "sites": [["Bi", "4e", 0.239, 0.0501, 0.7483], ["Co", "2a", 0, 0, 0], ["Ti", "2d", 0.5, 0, 0.5], ["O", "4e", 0.1549, 0.1849, 0.4547], ["O", "4e", 0.269, 0.7087, 0.4484], ["O", "4e", 0.3598, 0.033, 0.2571]], "relaxed_in": "r²SCAN+U (U = 2.3 eV on Co and 1.4 eV on Ti)", "starting_structure": "a calculated one from the Open Quantum Materials Database"}, "ground_state": {"method": "r²SCAN+U", "program": "dft", "energy_above_hull_meV_per_atom": 35, "magnetic_order": "antiferromagnetic"}, "notes_on_the_results": {"notes": ["The magnetic cell is twice as large as the crystal's primitive cell. That folds the bands, so the next band can be the same one, brought from another wavevector.", "The remaining notes are on the crystal's structure and ground state.", "The ground state's band edges weren't searched for again with spin–orbit coupling, so its gap with that may be too wide."]}, "run_times": {"this_property": ["r²SCAN+U single point with band energies, 7 runs (40 atoms, 80 k-points, spin-polarised): from 68 s (bands at 39 k-points) to 2.9 min (bands at 237 k-points) on 16 vCPUs, summing to 16 min.", "BoltzTraP2, band interpolation and Boltzmann transport (40 atoms, 28 bands, 485 irreducible k-points): 10 s on 4 vCPUs (Intel Xeon).", "Together these used 4.2 vCPU-hours."]}}